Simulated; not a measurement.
{"formula": "C14H12F12I2N2", "space_group": "P-1", "property": "relaxed structure and formation energy", "method": {"name": "r²SCAN+rVV10", "program": "dft", "known_error": "On molecular and organic crystals with hydrogen in our tests, none with a Hubbard U, it put 14 formation energies 0.1 eV per atom below their measured enthalpies, and made volumes 5% too small, on average. Its competing phases and elements may have used any of our builds. Put on one zero, their energies agreed within 0.13 meV per atom in nine of ten, but about one magnetic run in fifty ended in another state."}, "notes": ["The values with spin–orbit coupling rest on a further run, with no atom moved. All the others leave it out.", "The hull is built from a list of measured and predicted phases of these elements, in the same method. Most of those were relaxed by a learned potential and then loosely by DFT, which in a few left the potential's cell as it was.", "The formation energy leaves out zero-point energy, which matters with so much hydrogen.", "The cohesive energy is relative to free atoms, and not to free molecules.", "An organic compound can lie far above the hull and still keep, since its bonds change only over high barriers.", "The groups are judged by their atoms' distances, and leave out bonds to metals.", "A label such as C1 counts that element's sites, in the structure's order.", "The formation energy is relative to graphite, H₂ molecules, N₂ molecules, solid I₂ and F₂ molecules.", "Our list of phases has no other structure of this formula, so none was compared.", "In a crystal of molecules, the gap in r²SCAN+rVV10 was typically 35 to 45% narrower than by G₀W₀ in our tests.", "With spin–orbit coupling a gap in r²SCAN+rVV10 is usually too narrow, so it needn't be nearer the real one than the gap without."], "values": {"formation_energy_eV_per_atom": -0.655, "energy_above_hull_meV_per_atom": 325, "cohesive_energy_eV_per_atom": 4.44, "band_gap_eV": 4.22, "gap_is_direct": true, "least_direct_gap_eV": 4.22, "density_g_per_cm3": 2.39, "volume_Å3_per_atom": 11.41, "magnetic_order": "none", "formation_energy_with_spin_orbit_eV_per_atom": -0.655, "band_gap_with_spin_orbit_eV": 4.06, "least_direct_gap_with_spin_orbit_eV": 4.1, "covalent_groups_of_non_metals_per_formula_unit": {"C8H12N2": 1, "C6F12I2": 1}, "dimensions_of_bonding": 0, "is_polar": false, "nearest_neighbours_Å": {"C–H": 1.09, "C–N": 1.15, "C–F": 1.34, "C–I": 2.17}, "neighbours": {"C1, C2 and C3": "2 H at 1.09 to 1.10 Å (106 to 107° apart) and 2 C at 1.45 to 1.53 Å (C–C–C 111 to 112°)", "C4": "1 N at 1.15 Å and 1 C at 1.45 Å (N–C–C 178°)", "C5": "2 F at 1.34 and 1.35 Å (108° apart), 1 C at 1.55 Å and 1 I at 2.17 Å", "C6 and C7": "2 F at 1.34 to 1.35 Å (109° apart) and 2 C at 1.55 to 1.57 Å", "H1, H2, H3, H4, H5 and H6": "1 C at 1.09 to 1.10 Å", "N": "1 C at 1.15 Å", "I": "1 C at 2.17 Å", "F1, F2, F3, F4, F5 and F6": "1 C at 1.34 to 1.35 Å"}, "lowest_mixture_of_other_formulas": [{"formula": "NH4(HF)3F", "space_group": "R3c", "share_of_atoms": 0.49, "formation_energy_eV_per_atom": -1.365, "structure_is_from": "the Materials Project"}, {"formula": "C", "share_of_atoms": 0.303}, {"formula": "CF4", "space_group": "C2/c", "share_of_atoms": 0.153, "formation_energy_eV_per_atom": -2.036, "structure_is_from": "the Materials Project"}, {"formula": "I2", "share_of_atoms": 0.048}, {"formula": "N2", "space_group": "P4_2/mnm", "share_of_atoms": 0.007, "formation_energy_eV_per_atom": -0.047, "structure_is_from": "the Materials Project"}], "energy_above_that_mixture_meV_per_atom": 325}, "measured": ["Measured at 90 K: a = 5.241 Å, b = 9.739 Å, c = 10.387 Å, α = 79.67°, β = 76.97° and γ = 84.69° (Metrangolo et al., Chemical communications (Cambridge, England), 2004; COD 7102707). The relaxed volume is 5.6% smaller. In the measured cell, the relaxed fractional coordinates put every atom within 0.23 Å of its measured place.", "Measured: volume 12.08 Å³/atom (90 K, diffraction)."], "structure": {"cell": {"a": 5.076, "b": 9.564, "c": 10.33, "alpha": 78.3, "beta": 78.11, "gamma": 83.32}, "sites": [["C", "2i", 0.0034, 0.092, 0.2793], ["C", "2i", 0.0664, 0.9776, 0.9334], ["C", "2i", 0.1404, 0.0479, 0.1452], ["C", "2i", 0.198, 0.1236, 0.3519], ["C", "2i", 0.2526, 0.6151, 0.2856], ["C", "2i", 0.3853, 0.5142, 0.0604], ["C", "2i", 0.4806, 0.5796, 0.1685], ["H", "2i", 0.1172, 0.9924, 0.656], ["H", "2i", 0.1363, 0.8127, 0.737], ["H", "2i", 0.1957, 0.0602, 0.8722], ["H", "2i", 0.1992, 0.8798, 0.9526], ["H", "2i", 0.2676, 0.1315, 0.0859], ["H", "2i", 0.2739, 0.951, 0.165], ["N", "2i", 0.3591, 0.1495, 0.4059], ["I", "2i", 0.4093, 0.7165, 0.4207], ["F", "2i", 0.0617, 0.7054, 0.2322], ["F", "2i", 0.1394, 0.4946, 0.3515], ["F", "2i", 0.1912, 0.6047, 0.0104], ["F", "2i", 0.2807, 0.3893, 0.1221], ["F", "2i", 0.332, 0.5136, 0.7793], ["F", "2i", 0.4064, 0.2975, 0.8939]], "relaxed_in": "r²SCAN+rVV10", "before_relaxation": {"source": "a measured one from the Crystallography Open Database", "space_group": "P-1", "cell": {"a": 5.241, "b": 9.739, "c": 10.387, "alpha": 79.67, "beta": 76.97, "gamma": 84.69}, "sites": [["C", "2i", 0.0071, 0.0862, 0.2808], ["C", "2i", 0.0632, 0.9815, 0.9313], ["C", "2i", 0.1376, 0.0488, 0.1437], ["C", "2i", 0.1985, 0.1217, 0.3518], ["C", "2i", 0.2624, 0.6144, 0.2869], ["C", "2i", 0.3883, 0.5193, 0.0584], ["C", "2i", 0.4806, 0.5797, 0.1686], ["H", "2i", 0.093, 0.986, 0.665], ["H", "2i", 0.099, 0.825, 0.735], ["H", "2i", 0.168, 0.06, 0.877], ["H", "2i", 0.184, 0.899, 0.9453], ["H", "2i", 0.235, 0.1222, 0.0919], ["H", "2i", 0.25, 0.969, 0.16], ["N", "2i", 0.3521, 0.1488, 0.4041], ["I", "2i", 0.4124, 0.7148, 0.4202], ["F", "2i", 0.077, 0.7004, 0.2373], ["F", "2i", 0.1487, 0.4966, 0.3522], ["F", "2i", 0.2206, 0.6141, 0.0064], ["F", "2i", 0.2587, 0.4037, 0.1172], ["F", "2i", 0.3443, 0.5122, 0.7824], ["F", "2i", 0.399, 0.302, 0.8913]]}}, "notes_on_the_results": {"notes": ["DFT reaches this structure both by itself and after a learned potential has taken the relaxation's first steps. No distortion of lower symmetry was looked for, except any that an order of spins or orbitals brings, so the crystal may be unstable against one.", "Its volume ends 6% smaller than in the measured structure from which it began. The calculation leaves out thermal and zero-point expansion.", "The strongest bonds, judged by their lengths, form separate C₈H₁₂N₂ and C₆I₂F₁₂ groups, and the shortest contact between those is H–F at 2.31 Å. Between atoms other than H it is N–I at 2.90 Å.", "No moments survive from a start with parallel spins.", "The band gap is direct, at the zone-boundary point k = (0.5, 0.5, 0.5). Here k is in the reciprocal axes of the conventional cell."]}, "run_times": {"relaxation_and_ground_state": ["The learned potential PET-MAD, first guess at the structure, which DFT may not use (42 atoms): 44 s on 4 vCPUs (AMD EPYC).", "r²SCAN+rVV10 single point, 3 runs (42 atoms): from 9 s (16 k-points) to 14 s (20 k-points, spin-polarised) on 16 vCPUs (AMD EPYC), summing to 35 s.", "r²SCAN+rVV10 relaxation, 4 runs (42 atoms): from 5 s (20 k-points, 2 steps) to 24 s (20 k-points, 12 steps) on 16 vCPUs, summing to 64 s.", "r²SCAN+rVV10 single point with band energies, 3 runs (42 atoms, 20 k-points): from 11 s (bands at 52 k-points) to 23 s (bands at 111 k-points) on 16 vCPUs (AMD EPYC), summing to 45 s.", "r²SCAN+rVV10+SOC single point with band energies, 2 runs (42 atoms, 16 k-points): 21 s (bands at 16 k-points) and 28 s (with a search for the band edges over many further k-points) on 16 vCPUs.", "Together these used 54 vCPU-minutes."]}}